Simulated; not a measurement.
{"formula": "Nb2RhPt", "space_group": "P4/mmm", "property": "Bader charges", "method": {"name": "r²SCAN, with Bader's analysis of the density", "program": "our DFT code", "known_error": "In our tests on over 100 crystals, our DFT code's and VASP's mean charges of an element differed by 0.01 e in the median, and by about 0.3 e at most, in perchlorates, where our DFT code's match a calculation with all the electrons."}, "notes": ["A Bader charge is not an oxidation state: in a salt it's usually smaller, and in an alloy it also counts how the atoms share the space.", "Our own script averages the atoms' charges, and gives any maximum of the density on a bond between two like atoms of a non-metal or metalloid to those atoms.", "Electrons between the atoms, as in an electride, count as an atom's unless the density has a maximum there.", "The values leave out spin–orbit coupling."], "structure": {"cell": {"a": 3.987, "c": 3.995}, "sites": [["Nb", "2e", 0, 0.5, 0.5], ["Rh", "1a", 0, 0, 0], ["Pt", "1c", 0.5, 0.5, 0]], "relaxed_in": "r²SCAN", "starting_structure": "a calculated one from the Alexandria database"}, "values": {"mean_charges_e": {"Nb": 1.09, "Rh": -0.81, "Pt": -1.37}, "mean_basin_volumes_Å3": {"Nb": 13.4, "Rh": 17.0, "Pt": 19.8}}, "ground_state": {"method": "r²SCAN", "program": "our DFT code", "energy_above_hull_meV_per_atom": 0, "magnetic_order": "none"}, "run_times": {"this_property": ["Our DFT code, r²SCAN single point with Bader charges (4 atoms, 3,168 k-points): 21 s on 4 vCPUs (Intel Xeon)."]}}